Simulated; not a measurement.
{"formula": "La6AgAu5", "space_group": "Immm", "property": "optical response and colour of a metal", "method": {"name": "r²SCAN", "program": "dft", "known_error": "In our tests on 21 metals, its reflectance near 633 nm missed the measured one by 4 percentage points in the median, but by 19 to 28 in copper, TiN and AuAl₂, and in an earlier test by 38 in VN."}, "notes": ["The spectrum is that of independent particles, without local fields or spin–orbit coupling. The free electrons' damping isn't calculated, but taken as 0.1 eV. The transitions between bands are smeared by 0.1 eV, and their lifetimes, which would smooth peaks and dips, are left out.", "A reflectance is a flat surface's at normal incidence, and the colour is that of its mirror reflection in daylight. They and ε are means over polarisations. The film is free-standing and has that mean ε, and the sunlight is AM1.5G. The sphere is far smaller than the wavelength, and a value for a range is a mean over photon energy. The dip is the lowest clear local minimum from 390 to 750 nm, and its place is only rough.", "r²SCAN puts the filled d bands of Au too high, so any transitions from them begin too low, in a true metal by some tenths of an eV. r²SCAN misplaces the f levels of La, so the transitions from or to them are unreliable.", "The lowest plasmon is taken as the first energy at which ε₁ rises through zero with an ε₂ under 2, or under 5 if that zero is sharp. The strongest peak of energy loss can lie far higher. Over 8 eV ε₁ often grazes zero, so the plasmon can be many eV wide, and another zero could have counted. Its energy hasn't been tested against measurement."], "structure": {"cell": {"a": 5.32, "b": 7.563, "c": 16.092}, "sites": [["La", "4g", 0, 0.2568, 0], ["La", "8l", 0, 0.2476, 0.3307], ["Ag", "2b", 0, 0.5, 0.5], ["Au", "2c", 0.5, 0.5, 0], ["Au", "4i", 0, 0, 0.1551], ["Au", "4j", 0.5, 0, 0.3312]], "relaxed_in": "r²SCAN", "starting_structure": "a calculated one from the Alexandria database"}, "values": {"unscreened_plasma_energy_of_free_electrons_eV": 4.62, "least_unscreened_plasma_energy_over_polarisations_eV": 4.51, "polarisation_of_plasmon_and_onset": "none, as they are those of the mean ε", "lowest_plasmon_eV": 10.5, "interband_onset_eV": null, "reflectance_percent": {"450 nm": 49, "550 nm": 69, "633 nm": 57, "650 nm": 56}, "permittivity_at_633_nm": {"ε1": -4.3, "ε2": 17}, "dip_in_reflectance": {"wavelength_nm": 700, "reflectance_percent": 55}, "interband_ε2": {"0.5 eV": 43, "0.75 eV": 29, "1 eV": 24, "1.25 eV": 19, "1.5 eV": 14, "2 eV": 18, "3 eV": 4.6, "5 eV": 9.8}, "plasmonic_quality_−ε1/ε2_at_633_nm": 0.25, "colour_CIELAB": {"L*": 84, "a*": -9, "b*": 14, "C*": 17}, "sunlight_absorbed_by_an_opaque_piece_percent": 38, "daylight_through_a_10_nm_film_percent": 34, "width_of_hyperbolic_range_eV": 0.0, "absorption_of_a_small_sphere_in_water_um2_per_um3": {"400 to 700 nm": 33, "700 to 1350 nm": 7.2}, "mean_interband_ε2_from_800_to_2500_nm": 24}, "ground_state": {"method": "r²SCAN", "program": "dft", "energy_above_hull_meV_per_atom": 50, "magnetic_order": "none"}, "notes_on_the_results": {"notes": ["The free electrons' plasma energy is 4.62 eV (4.8 along a, 4.5 along b and 4.5 along c). The mean ε₁ first rises through zero at 3.19 eV, but with an ε₂ of 4.3 that is too damped to count as a plasmon. With such a loss a zero counts only if its width is under a fifth of its energy, and this one's width is 1.20 eV. The lowest zero that is sharp, or has little loss, is the plasmon at 10.50 eV.", "Up to 8 eV, the mean ε₂ of the transitions between bands has a local peak of 12 at 4.9 eV. It is already over 1 at 0.3 eV, the lowest energy that is looked at, so no onset is given. A clear window, in which it stays under 1 just above the plasmon, is looked for only where the plasmon lies under 5 eV.", "Between 0.5 and 5 eV, a small sphere of it in water absorbs with its most prominent peak at 2.98 eV, where its cross-section for each volume is 60 μm² per μm³ and ε is −1.9 + 4.5i. The sphere's plasmon needs ε₁ near −3.5 and a small ε₂."]}, "run_times": {"this_property": ["r²SCAN single point with independent-particle optics (12 atoms, 192 k-points, 96-point k-mesh for the optics, 253 bands, k·p interpolation between the k-points): 4.5 min on 4 vCPUs (AMD EPYC)."]}}